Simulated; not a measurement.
{"formula": "LiBaAgS2", "space_group": "Cmme", "property": "spin–orbit splittings at the band edges", "method": {"name": "r²SCAN with spin–orbit coupling", "program": "dft", "known_error": "In our tests on 11 semiconductors with no atom heavier than tellurium, r²SCAN's split-off energies were typically 5% under the measured ones (in Carrier and Wei, arXiv:cond-mat/0403409), while its gaps are usually too narrow, and its spin splittings have had only one test against measurement (Sakano et al., arXiv:1205.3005)."}, "notes": ["The bands, and so the gap, were made self-consistent with spin–orbit coupling, with no atom moved.", "The crystal has an inversion, which with time reversal keeps every level twofold, so no band's spins are split.", "Coordinates of k are in the reciprocal axes of the conventional cell.", "The remaining notes are on the crystal's structure and ground state.", "r²SCAN puts Cu's and Ag's filled d levels too high, so such a compound's gap is typically 0.6 to 1.1 eV too narrow, and can close."], "structure": {"cell": {"a": 5.763, "b": 13.686, "c": 5.744}, "sites": [["Li", "4a", 0.25, 0, 0], ["Ag", "4d", 0, 0, 0.5], ["Ba", "4g", 0, 0.25, 0.2566], ["S", "8m", 0, 0.1238, 0.7854]], "relaxed_in": "r²SCAN", "starting_structure": "a calculated one from the Alexandria database"}, "values": {"r²SCAN_gap_without_the_coupling_eV": 1.67, "r²SCAN_gap_with_the_coupling_eV": 1.66, "valence_top_at": "near k = (0, 0, 0.29)", "conduction_bottom_at": "zone-boundary point k = (0, 1, 0)", "valence_spin_splitting_meV": 0, "valence_spin_splitting_coefficient_α_eV_Å": 0, "conduction_spin_splitting_meV": 0, "conduction_spin_splitting_coefficient_α_eV_Å": 0}, "ground_state": {"method": "r²SCAN", "program": "dft", "energy_above_hull_meV_per_atom": 60, "magnetic_order": "none"}, "notes_on_the_results": {"notes": ["Without the coupling, neither edge is a threefold level that lies clear of the other bands, so no split-off energy is given."]}, "run_times": {"this_property": ["r²SCAN+SOC single point with band energies (10 atoms, 36 k-points, with a search for the band edges over many further k-points): 18 s on 16 vCPUs (Intel Xeon)."]}}